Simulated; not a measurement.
{"material": "amorphous Hf₇₀La₂₃Y₇ oxynitride with 43% N", "nominal_atomic_percent": {"Hf": 27.75, "La": 9.12, "N": 25.95, "O": 34.4, "Y": 2.77}, "how_its_cells_were_made": "The learned potential PET-MAD-S 1.6 cooled 6 melts of about 100 atoms (starting temperature 4400 to 4500 K) at 98 to 300 K/ps, with its pressure corrected to DFT's, to 45% of their starting temperature, and then to 300 K in a few ps. VASP, in r²SCAN+rVV10 without spin, then relaxed each glass's atoms and volume at 0 K. Springs kept the hot anions from pairing. So fast a quench leaves more disorder than a real glass has, and the composition may really crystallise or unmix.", "cell": "Number 3 of 6. One cell's values scatter about the glass's.", "atoms_in_the_cell": {"Hf": 27, "La": 9, "N": 26, "O": 33, "Y": 3}, "structure": {"method": "A learned potential's quench, last relaxed in r²SCAN+rVV10 by our DFT code.", "cubic_cell_side_angstrom": 11.172, "positions_angstrom": {"Hf": [[2.32, 5.94, 6.92], [10.36, 4.55, 4.76], [2.25, 2.7, 5.69], [10.71, 0.72, 10.62], [4.92, 1.0, 8.11], [6.55, 10.66, 4.57], [1.87, 1.17, 8.35], [5.55, 6.15, 9.18], [10.93, 3.81, 0.02], [8.33, 4.89, 2.54], [8.64, 5.97, 10.12], [1.79, 1.31, 2.55], [0.98, 7.81, 4.81], [5.55, 0.57, 0.61], [2.95, 10.77, 5.21], [7.73, 2.8, 5.62], [7.47, 11.08, 9.35], [5.35, 8.69, 11.11], [8.68, 7.88, 3.83], [4.23, 9.59, 2.67], [5.61, 5.96, 1.35], [2.55, 10.13, 10.64], [5.05, 3.87, 7.09], [8.66, 9.06, 0.21], [7.73, 5.67, 6.91], [7.88, 8.64, 7.25], [10.74, 6.65, 1.58]], "La": [[8.92, 1.08, 2.53], [3.18, 3.01, 10.71], [2.2, 5.08, 2.98], [5.36, 6.68, 4.78], [10.97, 8.41, 8.78], [2.4, 6.7, 10.42], [10.36, 10.88, 5.68], [10.19, 2.83, 7.93], [5.38, 2.71, 3.09]], "N": [[1.25, 6.63, 8.49], [9.88, 6.07, 3.48], [1.26, 7.33, 2.87], [4.12, 10.22, 0.72], [9.46, 5.16, 0.92], [3.82, 8.58, 9.71], [6.34, 4.62, 5.63], [6.06, 7.39, 7.61], [9.85, 10.55, 0.7], [0.89, 1.47, 6.62], [0.85, 2.45, 9.81], [3.11, 1.53, 4.3], [6.05, 1.42, 9.88], [6.71, 4.65, 8.62], [9.05, 1.19, 9.48], [6.03, 2.08, 6.82], [9.51, 4.17, 9.74], [6.87, 10.13, 11.17], [4.7, 9.69, 4.85], [9.16, 4.33, 6.37], [3.02, 7.48, 5.91], [3.39, 2.52, 7.74], [7.82, 7.32, 5.59], [4.85, 7.83, 1.81], [8.89, 3.36, 3.75], [6.74, 6.94, 10.85]], "O": [[3.37, 0.72, 9.79], [4.51, 5.06, 2.92], [1.64, 3.05, 1.57], [7.08, 1.72, 1.31], [6.73, 4.23, 1.4], [8.83, 6.82, 8.29], [9.06, 1.55, 6.34], [10.0, 2.22, 0.75], [7.05, 1.41, 4.24], [0.06, 0.57, 3.25], [1.29, 8.67, 0.16], [0.92, 3.51, 4.37], [6.03, 10.35, 8.07], [2.4, 10.33, 3.12], [4.13, 1.96, 1.32], [9.93, 8.97, 6.91], [7.85, 9.75, 3.41], [9.93, 7.41, 10.73], [0.72, 5.91, 5.54], [0.84, 10.73, 9.32], [3.89, 5.4, 8.25], [9.5, 8.21, 1.87], [3.39, 4.44, 5.7], [4.35, 5.29, 11.02], [1.0, 5.39, 0.69], [1.43, 0.23, 0.83], [5.56, 11.12, 2.7], [1.33, 9.72, 5.6], [7.77, 10.27, 6.1], [7.14, 6.55, 2.9], [3.37, 10.91, 7.24], [10.47, 8.89, 4.19], [8.56, 9.32, 9.26]], "Y": [[7.72, 2.85, 10.6], [4.32, 8.82, 7.47], [0.37, 9.66, 2.09]]}}, "density": {"method": "The volume that VASP's r²SCAN+rVV10 gave after the learned potential's quench.", "known_error": "It was 4% from the measured density (root mean square) in 45 oxide glasses and dense films.", "g_per_cm3": 8.61}, "thermal_conductivity": {"method": "Calculated by the harmonic theory of Allen and Feldman, in r²SCAN+rVV10 without spin, by our plane-wave PAW DFT code. That relaxed the cell's atoms again at its volume, to 0.003 eV/Å, and found its force constants by perturbation theory, at 500 eV and Γ. They were interpolated to 4×4×4 wavevectors, with the long-ranged forces of the Born charges. A mode's diffusivity sums its couplings to the others by the heat flux, and we gave that sum's delta function a Gaussian's standard deviation of 1 meV, which is four spacings of the lower half of the modes. The modes have Bose–Einstein statistics, and the structure is frozen at every temperature. Anharmonicity, the long free paths of sound waves, any electrons' heat and a film's interfaces are left out.", "known_error": "It usually reads low, and it failed its check on films. For about 55 bulk oxide glasses at room temperature, it gave a median 0.8 of the measured value, and 0.65 to 1.1 for eight in ten. About a quarter of those were measured as diffusivities, which we multiplied by our own heat capacities. For 19 oxide and nitride films the median was 0.8 too, but that range was 0.5 to 1.6, and it predicted the changes between one laboratory's films no better than assuming none. In–Zn and In–Ga–Zn oxides read 0.45 to 0.75, and no oxide of Hf or Zr could be checked. Other temperatures are nearly unchecked, and the cold values can be much lower still, as Si₃N₄'s was at 100 K.", "at_300_k_w_per_m_k": 0.756, "along_x_y_and_z_at_300_k_w_per_m_k": [0.761, 0.8, 0.707], "by_temperature_w_per_m_k": {"100 K": 0.406, "150 K": 0.539, "200 K": 0.637, "250 K": 0.707, "300 K": 0.756, "400 K": 0.816, "500 K": 0.849, "600 K": 0.868}}, "dielectric_response": {"method": "Perturbation theory in r²SCAN+rVV10 by our DFT code, on a shifted 2×2×2 mesh, with the ions' part from the harmonic modes at Γ. One soft mode can dominate that part in a cell.", "known_error": "These weren't themselves checked against measurements. In 356 oxide cells both constants were a median 2% above those of a method in VASP, whose static constant erred by about 25% against measured oxides. That one was 1.6 to 1.8 times too high for five of nine films with much La or Zr, and only 0.4 to 0.6 of the four highest measured constants, those of Nb₂O₅, SrTa₂O₆, LaLuO₃ and a bismuth borate.", "electronic_dielectric_constant": 5.62, "static_dielectric_constant": 25.8, "mean_born_charges_e": {"Hf": 4.63, "La": 4.29, "N": -3.25, "O": -2.75, "Y": 3.81}}, "notes_on_the_results": {"remarks": ["3 of the 6 melts showed Bragg peaks at first, and ended amorphous only when cooled again, faster."]}, "run_times": ["r²SCAN+rVV10 relaxation, perturbation theory with a field and Allen–Feldman sums in our DFT code (98 atoms): 1,105 s on 16 vCPUs (AMD EPYC)."]}